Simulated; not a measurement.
{"formula": "Na5AlO4", "space_group": "Pmmn", "property": "spin–orbit splittings at the band edges", "method": {"name": "r²SCAN with spin–orbit coupling", "program": "dft", "known_error": "In our tests on 11 semiconductors with no atom heavier than tellurium, r²SCAN's split-off energies were typically 5% under the measured ones (in Carrier and Wei, arXiv:cond-mat/0403409), while its gaps are usually too narrow, and its spin splittings have had only one test against measurement (Sakano et al., arXiv:1205.3005)."}, "notes": ["The bands, and so the gap, were made self-consistent with spin–orbit coupling, with no atom moved.", "The crystal has an inversion, which with time reversal keeps every level twofold, so no band's spins are split.", "The remaining notes are on the crystal's structure and ground state.", "The gap in r²SCAN is typically 20 to 30% too narrow, by our tests."], "caution": "The crystal's structure or ground state is in some doubt; see the notes after the results.", "values": {"r²SCAN_gap_without_the_coupling_eV": 3.06, "r²SCAN_gap_with_the_coupling_eV": 3.06, "valence_top_at": "Γ", "conduction_bottom_at": "Γ", "valence_spin_splitting_meV": 0, "valence_spin_splitting_coefficient_α_eV_Å": 0, "conduction_spin_splitting_meV": 0, "conduction_spin_splitting_coefficient_α_eV_Å": 0}, "structure": {"origin_choice": 2, "cell": {"a": 7.01, "b": 7.218, "c": 5.36}, "sites": [["Na", "2a", 0.25, 0.25, 0.178], ["Na", "8g", 0.0127, 0.5582, 0.2595], ["Al", "2b", 0.25, 0.75, 0.7827], ["O", "4e", 0.25, 0.5409, 0.9663], ["O", "4f", 0.5349, 0.25, 0.3983]], "relaxed_in": "r²SCAN", "starting_structure": "a calculated one from the Open Quantum Materials Database"}, "ground_state": {"method": "r²SCAN", "program": "dft", "energy_above_hull_meV_per_atom": 7, "magnetic_order": "none"}, "notes_on_the_results": {"notes": ["Without the coupling, neither edge is a threefold level that lies clear of the other bands, so no split-off energy is given.", "The remaining notes are on the crystal's structure and ground state.", "The crystal lies 7 meV per atom above another structure of this formula, a measured one (COD 7117899) in space group Pbca."]}, "run_times": {"this_property": ["r²SCAN+SOC single point with band energies (20 atoms, 48 k-points, with a search for the band edges over many further k-points): 14 s on 16 vCPUs (Intel Xeon)."]}}